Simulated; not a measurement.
{"material": "amorphous Al₀.₈Hf₀.₂O₁.₆ on 4H-SiC", "family": "amorphous insulators on GaN and silicon carbide", "design": {"channel": "4H-SiC", "host": "Al", "guest": "Hf", "share": 0.2, "nitrogen": 0}, "what": "one periodic stack of amorphous Al₀.₈Hf₀.₂O₁.₆ and 4H-SiC(0001), with two interfaces", "formula": "Al32Hf8C120H24O76Si120", "method": "Quenched from the melt with the learned potential PET-MAD, and partly relaxed in r²SCAN with the channel's inner planes held. The barriers use this stack's line-up, HSE06 edges for the channel, and dielectric-dependent PBE0 edges for the vibrating glass. The channel is two mirrored halves, whose backs are capped with hydrogen and face each other across a gap.", "check_against_measurements": {"summary": "Barriers for holes were compared with 18 photoemission values from three groups, mostly of simple oxides on GaN. A change of insulator within one group's values was 0.63 eV off, against 1.03 eV for predicting no change, but among the metal oxides alone it was hardly better than predicting no change. Barriers for electrons failed the same check (1.6 eV off, no better than no change), and oxynitrides, the interface's own dipole and the other properties are unchecked.", "properties": {"barrier for holes": {"bar": "missed, with an error in a change of 0.63 eV, where 0.5 was allowed and predicting no change gives 1.03", "least_change_taken_as_resolved": "0.65 eV"}}, "failed": {"barrier for electrons": "an error in a change of 1.63 eV, against a bar of 0.50 and 1.60 for predicting no change"}}, "known_limit": "Against 12 measured cases on GaN and SiC, ten of this method's conduction edges were within about 0.8 eV, as often high as low. MgO's was about 3 eV too low, and that of an oxide of Al and Ti 1.5 eV too high. So a change in the barrier for electrons between insulators was no better than predicting none.", "caveats": ["By our own rule, a cell is partly crystallised if its cations' strongest Bragg peak is over half a perfect crystal's. Glassy ones have 0.15 to 0.4 of it, and some lie between.", "The hybrid's gaps of these glasses can miss those of real films by about 2 eV either way. Silica's is 9.9 eV against a measured 8.9 (Afanas'ev and Stesmans, 2000), and MgO's barriers on GaN are 2.3 eV for holes and 0.1 for electrons, against a measured 1.2 and 2.8 (Supardan and colleagues, 2019)."], "against_photoemission": "This very pair wasn't compared. In the check's Al₂O₃ on 4H-SiC, the insulator's conduction edge over the channel's valence edge is 0.82 eV below one group's measured value, and the barrier for holes is 0.71 eV above one group's measured value. This design may miss by another amount.", "quench_ps": 13.8, "partly_crystallised": false, "strongest_bragg_peak_of_the_cations": 0.294, "barriers_ev": {"electrons": 1.077, "holes": 2.863}, "r2scan_gap_at_one_k_point_ev": 2.206, "largest_force_left_ev_angstrom": 0.086, "structure_from_learned_potential": {"lattice_angstrom": [[9.228, 5.328, 0.0], [-9.228, 5.328, 0.0], [0.0, 0.0, 43.527]], "sites_fractional": [["Si", 0.9993, 0.5015, 0.6298], ["Si", 0.1662, 0.8384, 0.6307], ["Si", 0.9997, 0.9977, 0.629], ["Si", 0.164, 0.3337, 0.629], ["Si", 0.3307, 0.6725, 0.6301], ["Si", 0.3326, 0.1705, 0.6304], ["Si", 0.495, 0.5017, 0.6295], ["Si", 0.6593, 0.8289, 0.6318], ["Si", 0.4972, 0.0008, 0.632], ["Si", 0.6649, 0.3337, 0.6291], ["Si", 0.8278, 0.6656, 0.6308], ["Si", 0.8391, 0.1698, 0.6315], ["C", 0.165, 0.671, 0.616], ["C", 0.3329, 0.0036, 0.6159], ["C", 0.1645, 0.1673, 0.6149], ["C", 0.3285, 0.5025, 0.6156], ["C", 0.4982, 0.8357, 0.6156], ["C", 0.4983, 0.3358, 0.6152], ["C", 0.663, 0.6662, 0.6154], ["C", 0.8309, 0.9983, 0.6173], ["C", 0.6681, 0.1658, 0.6172], ["C", 0.8323, 0.5014, 0.6156], ["C", 0.9977, 0.8317, 0.6158], ["C", 0.9996, 0.3348, 0.615], ["Si", 0.1667, 0.6678, 0.5722], ["Si", 0.3334, 0.0006, 0.5723], ["Si", 0.1663, 0.1667, 0.5717], ["Si", 0.3324, 0.5007, 0.5719], ["Si", 0.4998, 0.8339, 0.5723], ["Si", 0.4997, 0.3338, 0.5719], ["Si", 0.6659, 0.6665, 0.5721], ["Si", 0.8323, 0.9995, 0.5726], ["Si", 0.6669, 0.1658, 0.5727], ["Si", 0.8331, 0.5004, 0.5721], ["Si", 0.9997, 0.8329, 0.572], ["Si", 0.9998, 0.3333, 0.5717], ["C", 0.1667, 0.5, 0.5574], ["C", 0.3333, 0.8333, 0.5574], ["C", 0.1667, 1.0, 0.5574], ["C", 0.3333, 0.3333, 0.5574], ["C", 0.5, 0.6667, 0.5574], ["C", 0.5, 0.1667, 0.5574], ["C", 0.6667, 0.5, 0.5574], ["C", 0.8333, 0.8333, 0.5574], ["C", 0.6667, 1.0, 0.5574], ["C", 0.8333, 0.3333, 0.5574], ["C", 0.0, 0.6667, 0.5574], ["C", 0.0, 0.1667, 0.5574], ["Si", 0.1667, 0.5, 0.5139], ["Si", 0.3333, 0.8333, 0.5139], ["Si", 0.1667, 1.0, 0.5139], ["Si", 0.3333, 0.3333, 0.5139], ["Si", 0.5, 0.6667, 0.5139], ["Si", 0.5, 0.1667, 0.5139], ["Si", 0.6667, 0.5, 0.5139], ["Si", 0.8333, 0.8333, 0.5139], ["Si", 0.6667, 1.0, 0.5139], ["Si", 0.8333, 0.3333, 0.5139], ["Si", 0.0, 0.6667, 0.5139], ["Si", 0.0, 0.1667, 0.5139], ["C", 0.1667, 0.6667, 0.4994], ["C", 0.3333, 0.0, 0.4994], ["C", 0.1667, 0.1667, 0.4994], ["C", 0.3333, 0.5, 0.4994], ["C", 0.5, 0.8333, 0.4994], ["C", 0.5, 0.3333, 0.4994], ["C", 0.6667, 0.6667, 0.4994], ["C", 0.8333, 0.0, 0.4994], ["C", 0.6667, 0.1667, 0.4994], ["C", 0.8333, 0.5, 0.4994], ["C", 0.0, 0.8333, 0.4994], ["C", 0.0, 0.3333, 0.4994], ["Si", 0.1667, 0.6667, 0.456], ["Si", 0.3333, 0.0, 0.456], ["Si", 0.1667, 0.1667, 0.456], ["Si", 0.3333, 0.5, 0.456], ["Si", 0.5, 0.8333, 0.456], ["Si", 0.5, 0.3333, 0.456], ["Si", 0.6667, 0.6667, 0.456], ["Si", 0.8333, 0.0, 0.456], ["Si", 0.6667, 0.1667, 0.456], ["Si", 0.8333, 0.5, 0.456], ["Si", 0.0, 0.8333, 0.456], ["Si", 0.0, 0.3333, 0.456], ["C", 1.0, 0.5, 0.4417], ["C", 0.1667, 0.8333, 0.4417], ["C", 0.0, 0.0, 0.4417], ["C", 0.1667, 0.3333, 0.4417], ["C", 0.3333, 0.6667, 0.4417], ["C", 0.3333, 0.1667, 0.4417], ["C", 0.5, 0.5, 0.4417], ["C", 0.6667, 0.8333, 0.4417], ["C", 0.5, 1.0, 0.4417], ["C", 0.6667, 0.3333, 0.4417], ["C", 0.8333, 0.6667, 0.4417], ["C", 0.8333, 0.1667, 0.4417], ["Si", 1.0, 0.5, 0.3982], ["Si", 0.1667, 0.8333, 0.3982], ["Si", 0.0, 0.0, 0.3982], ["Si", 0.1667, 0.3333, 0.3982], ["Si", 0.3333, 0.6667, 0.3982], ["Si", 0.3333, 0.1667, 0.3982], ["Si", 0.5, 0.5, 0.3982], ["Si", 0.6667, 0.8333, 0.3982], ["Si", 0.5, 1.0, 0.3982], ["Si", 0.6667, 0.3333, 0.3982], ["Si", 0.8333, 0.6667, 0.3982], ["Si", 0.8333, 0.1667, 0.3982], ["C", 0.1667, 0.6667, 0.3837], ["C", 0.3333, 0.0, 0.3837], ["C", 0.1667, 0.1667, 0.3837], ["C", 0.3333, 0.5, 0.3837], ["C", 0.5, 0.8333, 0.3837], ["C", 0.5, 0.3333, 0.3837], ["C", 0.6667, 0.6667, 0.3837], ["C", 0.8333, 0.0, 0.3837], ["C", 0.6667, 0.1667, 0.3837], ["C", 0.8333, 0.5, 0.3837], ["C", 0.0, 0.8333, 0.3837], ["C", 0.0, 0.3333, 0.3837], ["H", 0.1667, 0.6667, 0.3591], ["H", 0.3333, 0.0, 0.3591], ["H", 0.1667, 0.1667, 0.3591], ["H", 0.3333, 0.5, 0.3591], ["H", 0.5, 0.8333, 0.3591], ["H", 0.5, 0.3333, 0.3591], ["H", 0.6667, 0.6667, 0.3591], ["H", 0.8333, 0.0, 0.3591], ["H", 0.6667, 0.1667, 0.3591], ["H", 0.8333, 0.5, 0.3591], ["H", 0.0, 0.8333, 0.3591], ["H", 0.0, 0.3333, 0.3591], ["Si", 0.9929, 0.4992, 0.998], ["Si", 0.1705, 0.8332, 0.0021], ["Si", 0.0041, 0.0011, 0.9998], ["Si", 0.18, 0.3414, 0.9955], ["Si", 0.3346, 0.67, 0.9991], ["Si", 0.3353, 0.1616, 0.9994], ["Si", 0.5035, 0.5024, 0.0016], ["Si", 0.668, 0.8322, 0.0023], ["Si", 0.5043, 0.0001, 0.0011], ["Si", 0.6658, 0.3333, 0.9999], ["Si", 0.8334, 0.6675, 0.0027], ["Si", 0.836, 0.1635, 0.9989], ["C", 0.1638, 0.6626, 0.0139], ["C", 0.3368, 0.9998, 0.0157], ["C", 0.1706, 0.1694, 0.0123], ["C", 0.3364, 0.504, 0.0138], ["C", 0.5017, 0.8331, 0.0152], ["C", 0.499, 0.3313, 0.014], ["C", 0.6678, 0.6672, 0.0164], ["C", 0.8371, 0.0006, 0.0144], ["C", 0.6719, 0.1687, 0.0137], ["C", 0.8309, 0.4984, 0.0151], ["C", 0.0037, 0.8357, 0.0148], ["C", 0.0044, 0.3344, 0.0105], ["Si", 0.1658, 0.6653, 0.0576], ["Si", 0.334, 0.0002, 0.0584], ["Si", 0.1675, 0.1677, 0.057], ["Si", 0.3332, 0.5006, 0.0574], ["Si", 0.4998, 0.8328, 0.0582], ["Si", 0.4997, 0.3326, 0.0578], ["Si", 0.6663, 0.6665, 0.0589], ["Si", 0.8343, 0.0006, 0.0581], ["Si", 0.668, 0.1672, 0.0577], ["Si", 0.8329, 0.4993, 0.0582], ["Si", 0.0009, 0.8342, 0.0583], ["Si", 0.0014, 0.3338, 0.0564], ["C", 0.1667, 0.5, 0.0722], ["C", 0.3333, 0.8333, 0.0722], ["C", 0.1667, 1.0, 0.0722], ["C", 0.3333, 0.3333, 0.0722], ["C", 0.5, 0.6667, 0.0722], ["C", 0.5, 0.1667, 0.0722], ["C", 0.6667, 0.5, 0.0722], ["C", 0.8333, 0.8333, 0.0722], ["C", 0.6667, 1.0, 0.0722], ["C", 0.8333, 0.3333, 0.0722], ["C", 0.0, 0.6667, 0.0722], ["C", 0.0, 0.1667, 0.0722], ["Si", 0.1667, 0.5, 0.1157], ["Si", 0.3333, 0.8333, 0.1157], ["Si", 0.1667, 1.0, 0.1157], ["Si", 0.3333, 0.3333, 0.1157], ["Si", 0.5, 0.6667, 0.1157], ["Si", 0.5, 0.1667, 0.1157], ["Si", 0.6667, 0.5, 0.1157], ["Si", 0.8333, 0.8333, 0.1157], ["Si", 0.6667, 1.0, 0.1157], ["Si", 0.8333, 0.3333, 0.1157], ["Si", 0.0, 0.6667, 0.1157], ["Si", 0.0, 0.1667, 0.1157], ["C", 0.1667, 0.6667, 0.1302], ["C", 0.3333, 0.0, 0.1302], ["C", 0.1667, 0.1667, 0.1302], ["C", 0.3333, 0.5, 0.1302], ["C", 0.5, 0.8333, 0.1302], ["C", 0.5, 0.3333, 0.1302], ["C", 0.6667, 0.6667, 0.1302], ["C", 0.8333, 0.0, 0.1302], ["C", 0.6667, 0.1667, 0.1302], ["C", 0.8333, 0.5, 0.1302], ["C", 0.0, 0.8333, 0.1302], ["C", 0.0, 0.3333, 0.1302], ["Si", 0.1667, 0.6667, 0.1735], ["Si", 0.3333, 0.0, 0.1735], ["Si", 0.1667, 0.1667, 0.1735], ["Si", 0.3333, 0.5, 0.1735], ["Si", 0.5, 0.8333, 0.1735], ["Si", 0.5, 0.3333, 0.1735], ["Si", 0.6667, 0.6667, 0.1735], ["Si", 0.8333, 0.0, 0.1735], ["Si", 0.6667, 0.1667, 0.1735], ["Si", 0.8333, 0.5, 0.1735], ["Si", 0.0, 0.8333, 0.1735], ["Si", 0.0, 0.3333, 0.1735], ["C", 1.0, 0.5, 0.1879], ["C", 0.1667, 0.8333, 0.1879], ["C", 0.0, 0.0, 0.1879], ["C", 0.1667, 0.3333, 0.1879], ["C", 0.3333, 0.6667, 0.1879], ["C", 0.3333, 0.1667, 0.1879], ["C", 0.5, 0.5, 0.1879], ["C", 0.6667, 0.8333, 0.1879], ["C", 0.5, 1.0, 0.1879], ["C", 0.6667, 0.3333, 0.1879], ["C", 0.8333, 0.6667, 0.1879], ["C", 0.8333, 0.1667, 0.1879], ["Si", 1.0, 0.5, 0.2314], ["Si", 0.1667, 0.8333, 0.2314], ["Si", 0.0, 0.0, 0.2314], ["Si", 0.1667, 0.3333, 0.2314], ["Si", 0.3333, 0.6667, 0.2314], ["Si", 0.3333, 0.1667, 0.2314], ["Si", 0.5, 0.5, 0.2314], ["Si", 0.6667, 0.8333, 0.2314], ["Si", 0.5, 1.0, 0.2314], ["Si", 0.6667, 0.3333, 0.2314], ["Si", 0.8333, 0.6667, 0.2314], ["Si", 0.8333, 0.1667, 0.2314], ["C", 0.1667, 0.6667, 0.2459], ["C", 0.3333, 0.0, 0.2459], ["C", 0.1667, 0.1667, 0.2459], ["C", 0.3333, 0.5, 0.2459], ["C", 0.5, 0.8333, 0.2459], ["C", 0.5, 0.3333, 0.2459], ["C", 0.6667, 0.6667, 0.2459], ["C", 0.8333, 0.0, 0.2459], ["C", 0.6667, 0.1667, 0.2459], ["C", 0.8333, 0.5, 0.2459], ["C", 0.0, 0.8333, 0.2459], ["C", 0.0, 0.3333, 0.2459], ["H", 0.1667, 0.6667, 0.2705], ["H", 0.3333, 0.0, 0.2705], ["H", 0.1667, 0.1667, 0.2705], ["H", 0.3333, 0.5, 0.2705], ["H", 0.5, 0.8333, 0.2705], ["H", 0.5, 0.3333, 0.2705], ["H", 0.6667, 0.6667, 0.2705], ["H", 0.8333, 0.0, 0.2705], ["H", 0.6667, 0.1667, 0.2705], ["H", 0.8333, 0.5, 0.2705], ["H", 0.0, 0.8333, 0.2705], ["H", 0.0, 0.3333, 0.2705], ["Al", 0.788, 0.7043, 0.7045], ["Hf", 0.9926, 0.0616, 0.8148], ["Hf", 0.2762, 0.7122, 0.8236], ["O", 0.9494, 0.8551, 0.7195], ["Al", 0.8345, 0.9786, 0.9426], ["O", 0.834, 0.3468, 0.7174], ["Hf", 0.2783, 0.2351, 0.8684], ["Al", 0.6617, 0.6712, 0.9404], ["Al", 0.3444, 0.8501, 0.6916], ["O", 0.7864, 0.5532, 0.7255], ["O", 0.9996, 0.9982, 0.9609], ["O", 0.9768, 0.2215, 0.7225], ["O", 0.1602, 0.3197, 0.6687], ["O", 0.8985, 0.8346, 0.8099], ["O", 0.155, 0.5725, 0.869], ["O", 0.2445, 0.6887, 0.7733], ["Al", 0.989, 0.382, 0.696], ["O", 0.3275, 0.9353, 0.9126], ["O", 0.464, 0.7498, 0.8596], ["O", 0.5006, 0.9929, 0.964], ["O", 0.7259, 0.5741, 0.9168], ["O", 0.638, 0.8057, 0.6688], ["O", 0.3265, 0.1851, 0.6676], ["O", 0.0886, 0.5247, 0.7272], ["Hf", 0.5689, 0.8197, 0.7603], ["O", 0.1867, 0.084, 0.8298], ["Al", 0.5512, 0.3715, 0.8078], ["O", 0.3206, 0.4472, 0.8794], ["Al", 0.6002, 0.9022, 0.8396], ["O", 0.7604, 0.847, 0.7628], ["O", 0.5024, 0.8292, 0.8051], ["O", 0.4605, 0.3535, 0.7169], ["O", 0.0855, 0.245, 0.8482], ["Al", 0.4803, 0.671, 0.6907], ["Al", 0.0925, 0.1901, 0.7505], ["O", 0.1877, 0.841, 0.9644], ["Al", 0.8907, 0.5936, 0.9352], ["O", 0.7938, 0.8484, 0.9141], ["Al", 0.2486, 0.5476, 0.7471], ["O", 0.6544, 0.324, 0.9616], ["O", 0.0063, 0.4963, 0.6667], ["Al", 0.4995, 0.0925, 0.7731], ["O", 0.4103, 0.1563, 0.8626], ["Al", 0.2031, 0.8208, 0.7591], ["O", 0.4465, 0.7949, 0.7198], ["O", 0.6848, 0.8317, 0.9645], ["O", 0.8199, 0.6667, 0.6678], ["Al", 0.8246, 0.7233, 0.8918], ["O", 0.6575, 0.3281, 0.6661], ["O", 0.1405, 0.0829, 0.8975], ["Al", 0.3486, 0.8507, 0.9463], ["Al", 0.4957, 0.2467, 0.9359], ["Al", 0.4556, 0.0362, 0.8803], ["O", 0.9092, 0.6703, 0.8631], ["Al", 0.9376, 0.5446, 0.7427], ["O", 0.9974, 0.7687, 0.9168], ["Al", 0.356, 0.449, 0.7955], ["O", 0.8244, 0.6689, 0.9657], ["O", 0.8747, 0.4085, 0.7743], ["O", 0.4127, 0.3795, 0.8286], ["O", 0.0655, 0.0336, 0.7713], ["O", 0.0093, 0.7237, 0.762], ["Al", 0.0174, 0.1497, 0.6871], ["O", 0.4079, 0.318, 0.9141], ["Al", 0.1806, 0.4345, 0.8547], ["Al", 0.3268, 0.3336, 0.689], ["O", 0.8002, 0.0181, 0.8375], ["Al", 0.3348, 0.0511, 0.8249], ["O", 0.518, 0.5138, 0.964], ["Hf", 0.814, 0.2137, 0.7539], ["O", 0.611, 0.6612, 0.7188], ["O", 0.6109, 0.0521, 0.8608], ["O", 0.5009, 0.4271, 0.775], ["Al", 0.8036, 0.6788, 0.8325], ["O", 0.9546, 0.4933, 0.9609], ["O", 0.3334, 0.4994, 0.7147], ["O", 0.3394, 0.1451, 0.9613], ["O", 0.5863, 0.1826, 0.9114], ["O", 0.8297, 0.1396, 0.9598], ["O", 0.1755, 0.8533, 0.6691], ["O", 0.9426, 0.1757, 0.7818], ["O", 0.5965, 0.2168, 0.7448], ["Hf", 0.7942, 0.2779, 0.9265], ["O", 0.4801, 0.9913, 0.6693], ["Al", 0.4959, 0.6213, 0.8765], ["O", 0.5136, 0.1912, 0.8069], ["Al", 0.9298, 0.8487, 0.7631], ["O", 0.2689, 0.5175, 0.8202], ["O", 0.5009, 0.6247, 0.9172], ["Al", 0.8832, 0.4607, 0.8121], ["O", 0.8972, 0.4699, 0.9051], ["O", 0.1579, 0.1479, 0.7134], ["O", 0.0124, 0.0006, 0.6676], ["O", 0.8809, 0.1859, 0.6693], ["O", 0.3363, 0.6893, 0.6685], ["Al", 0.9792, 0.5462, 0.867], ["Al", 0.1255, 0.9559, 0.698], ["O", 0.3362, 0.6923, 0.9618], ["Hf", 0.6421, 0.3497, 0.7092], ["O", 0.3295, 0.9033, 0.8458], ["Al", 0.8073, 0.1687, 0.8593], ["O", 0.8676, 0.3532, 0.8454], ["O", 0.4294, 0.604, 0.7673], ["O", 0.4677, 0.5002, 0.667], ["O", 0.7368, 0.5017, 0.8157], ["O", 0.6785, 0.68, 0.8608], ["O", 0.6315, 0.0345, 0.7682], ["O", 0.3176, 0.9658, 0.7845], ["O", 0.2193, 0.3642, 0.9586], ["Al", 0.3746, 0.4474, 0.933], ["O", 0.2492, 0.9018, 0.7218], ["Al", 0.4802, 0.501, 0.7395], ["Hf", 0.1493, 0.9627, 0.9288], ["O", 0.0451, 0.611, 0.8229], ["O", 0.2139, 0.3641, 0.7663], ["O", 0.8533, 0.1779, 0.8985]]}, "structure_after_r2scan": {"lattice_angstrom": [[9.228, 5.328, 0.0], [-9.228, 5.328, 0.0], [0.0, 0.0, 43.527]], "sites_fractional": [["Si", 0.9986, 0.5006, 0.6298], ["Si", 0.1657, 0.8379, 0.6303], ["Si", 0.9988, 0.996, 0.6287], ["Si", 0.1638, 0.3323, 0.6287], ["Si", 0.3306, 0.6715, 0.6298], ["Si", 0.3329, 0.1708, 0.6297], ["Si", 0.4961, 0.502, 0.6288], ["Si", 0.6593, 0.8287, 0.6313], ["Si", 0.4964, 0.9999, 0.6317], ["Si", 0.6649, 0.3333, 0.6286], ["Si", 0.8278, 0.6648, 0.6303], ["Si", 0.8391, 0.1693, 0.6311], ["C", 0.1644, 0.6699, 0.616], ["C", 0.3327, 0.0033, 0.6157], ["C", 0.1638, 0.1661, 0.6147], ["C", 0.3285, 0.5016, 0.6154], ["C", 0.4978, 0.8351, 0.6154], ["C", 0.4989, 0.3359, 0.6148], ["C", 0.6636, 0.6664, 0.6151], ["C", 0.8306, 0.9979, 0.6171], ["C", 0.6678, 0.1652, 0.617], ["C", 0.8322, 0.5006, 0.6154], ["C", 0.9973, 0.8308, 0.6155], ["C", 0.9999, 0.3345, 0.6148], ["Si", 0.1665, 0.6676, 0.5722], ["Si", 0.3334, 0.0006, 0.5723], ["Si", 0.1662, 0.1665, 0.5716], ["Si", 0.3321, 0.5004, 0.5718], ["Si", 0.4997, 0.8338, 0.5722], ["Si", 0.4999, 0.3339, 0.5717], ["Si", 0.666, 0.6664, 0.572], ["Si", 0.8322, 0.9994, 0.5726], ["Si", 0.667, 0.1656, 0.5726], ["Si", 0.8332, 0.5004, 0.572], ["Si", 0.9996, 0.8326, 0.5719], ["Si", 0.9999, 0.3333, 0.5717], ["C", 0.1667, 0.5, 0.5574], ["C", 0.3333, 0.8333, 0.5574], ["C", 0.1667, 1.0, 0.5574], ["C", 0.3333, 0.3333, 0.5574], ["C", 0.5, 0.6667, 0.5574], ["C", 0.5, 0.1667, 0.5574], ["C", 0.6667, 0.5, 0.5574], ["C", 0.8333, 0.8333, 0.5574], ["C", 0.6667, 1.0, 0.5574], ["C", 0.8333, 0.3333, 0.5574], ["C", 0.0, 0.6667, 0.5574], ["C", 0.0, 0.1667, 0.5574], ["Si", 0.1667, 0.5, 0.5139], ["Si", 0.3333, 0.8333, 0.5139], ["Si", 0.1667, 1.0, 0.5139], ["Si", 0.3333, 0.3333, 0.5139], ["Si", 0.5, 0.6667, 0.5139], ["Si", 0.5, 0.1667, 0.5139], ["Si", 0.6667, 0.5, 0.5139], ["Si", 0.8333, 0.8333, 0.5139], ["Si", 0.6667, 1.0, 0.5139], ["Si", 0.8333, 0.3333, 0.5139], ["Si", 0.0, 0.6667, 0.5139], ["Si", 0.0, 0.1667, 0.5139], ["C", 0.1667, 0.6667, 0.4994], ["C", 0.3333, 0.0, 0.4994], ["C", 0.1667, 0.1667, 0.4994], ["C", 0.3333, 0.5, 0.4994], ["C", 0.5, 0.8333, 0.4994], ["C", 0.5, 0.3333, 0.4994], ["C", 0.6667, 0.6667, 0.4994], ["C", 0.8333, 0.0, 0.4994], ["C", 0.6667, 0.1667, 0.4994], ["C", 0.8333, 0.5, 0.4994], ["C", 0.0, 0.8333, 0.4994], ["C", 0.0, 0.3333, 0.4994], ["Si", 0.1667, 0.6667, 0.456], ["Si", 0.3333, 0.0, 0.456], ["Si", 0.1667, 0.1667, 0.456], ["Si", 0.3333, 0.5, 0.456], ["Si", 0.5, 0.8333, 0.456], ["Si", 0.5, 0.3333, 0.456], ["Si", 0.6667, 0.6667, 0.456], ["Si", 0.8333, 0.0, 0.456], ["Si", 0.6667, 0.1667, 0.456], ["Si", 0.8333, 0.5, 0.456], ["Si", 0.0, 0.8333, 0.456], ["Si", 0.0, 0.3333, 0.456], ["C", 1.0, 0.5, 0.4417], ["C", 0.1667, 0.8333, 0.4417], ["C", 0.0, 0.0, 0.4417], ["C", 0.1667, 0.3333, 0.4417], ["C", 0.3333, 0.6667, 0.4417], ["C", 0.3333, 0.1667, 0.4417], ["C", 0.5, 0.5, 0.4417], ["C", 0.6667, 0.8333, 0.4417], ["C", 0.5, 1.0, 0.4417], ["C", 0.6667, 0.3333, 0.4417], ["C", 0.8333, 0.6667, 0.4417], ["C", 0.8333, 0.1667, 0.4417], ["Si", 1.0, 0.5, 0.3982], ["Si", 0.1667, 0.8333, 0.3982], ["Si", 0.0, 0.0, 0.3982], ["Si", 0.1667, 0.3333, 0.3982], ["Si", 0.3333, 0.6667, 0.3982], ["Si", 0.3333, 0.1667, 0.3982], ["Si", 0.5, 0.5, 0.3982], ["Si", 0.6667, 0.8333, 0.3982], ["Si", 0.5, 1.0, 0.3982], ["Si", 0.6667, 0.3333, 0.3982], ["Si", 0.8333, 0.6667, 0.3982], ["Si", 0.8333, 0.1667, 0.3982], ["C", 0.1667, 0.6667, 0.3837], ["C", 0.3333, 0.0, 0.3837], ["C", 0.1667, 0.1667, 0.3837], ["C", 0.3333, 0.5, 0.3837], ["C", 0.5, 0.8333, 0.3837], ["C", 0.5, 0.3333, 0.3837], ["C", 0.6667, 0.6667, 0.3837], ["C", 0.8333, 0.0, 0.3837], ["C", 0.6667, 0.1667, 0.3837], ["C", 0.8333, 0.5, 0.3837], ["C", 0.0, 0.8333, 0.3837], ["C", 0.0, 0.3333, 0.3837], ["H", 0.1667, 0.6667, 0.3591], ["H", 0.3333, 0.0, 0.3591], ["H", 0.1667, 0.1667, 0.3591], ["H", 0.3333, 0.5, 0.3591], ["H", 0.5, 0.8333, 0.3591], ["H", 0.5, 0.3333, 0.3591], ["H", 0.6667, 0.6667, 0.3591], ["H", 0.8333, 0.0, 0.3591], ["H", 0.6667, 0.1667, 0.3591], ["H", 0.8333, 0.5, 0.3591], ["H", 0.0, 0.8333, 0.3591], ["H", 0.0, 0.3333, 0.3591], ["Si", 0.9931, 0.4977, 0.9979], ["Si", 0.1701, 0.8315, 0.0018], ["Si", 0.0029, 0.9993, 0.9993], ["Si", 0.1797, 0.3395, 0.9952], ["Si", 0.3344, 0.6685, 0.9988], ["Si", 0.3345, 0.1597, 0.9993], ["Si", 0.5035, 0.5007, 0.0014], ["Si", 0.6677, 0.8307, 0.0016], ["Si", 0.5033, 0.9982, 0.0007], ["Si", 0.6654, 0.3312, 0.9996], ["Si", 0.8328, 0.6657, 0.0021], ["Si", 0.8354, 0.1616, 0.9988], ["C", 0.1637, 0.6613, 0.0138], ["C", 0.3362, 0.9982, 0.0156], ["C", 0.1696, 0.1674, 0.0121], ["C", 0.3364, 0.5026, 0.0136], ["C", 0.5019, 0.8318, 0.0149], ["C", 0.4988, 0.3298, 0.0139], ["C", 0.6677, 0.6661, 0.0161], ["C", 0.8364, 0.9987, 0.0142], ["C", 0.671, 0.1668, 0.0135], ["C", 0.8307, 0.4971, 0.0149], ["C", 0.003, 0.834, 0.0143], ["C", 0.0043, 0.3329, 0.0103], ["Si", 0.1657, 0.665, 0.0575], ["Si", 0.3339, 0.9999, 0.0583], ["Si", 0.1672, 0.1672, 0.0568], ["Si", 0.3333, 0.5005, 0.0573], ["Si", 0.4999, 0.8325, 0.0579], ["Si", 0.4996, 0.3323, 0.0577], ["Si", 0.6663, 0.6664, 0.0587], ["Si", 0.8341, 0.0001, 0.0579], ["Si", 0.6677, 0.1668, 0.0575], ["Si", 0.8326, 0.499, 0.0579], ["Si", 0.0008, 0.8339, 0.0579], ["Si", 0.0014, 0.3335, 0.0563], ["C", 0.1667, 0.5, 0.0722], ["C", 0.3333, 0.8333, 0.0722], ["C", 0.1667, 1.0, 0.0722], ["C", 0.3333, 0.3333, 0.0722], ["C", 0.5, 0.6667, 0.0722], ["C", 0.5, 0.1667, 0.0722], ["C", 0.6667, 0.5, 0.0722], ["C", 0.8333, 0.8333, 0.0722], ["C", 0.6667, 1.0, 0.0722], ["C", 0.8333, 0.3333, 0.0722], ["C", 0.0, 0.6667, 0.0722], ["C", 0.0, 0.1667, 0.0722], ["Si", 0.1667, 0.5, 0.1157], ["Si", 0.3333, 0.8333, 0.1157], ["Si", 0.1667, 1.0, 0.1157], ["Si", 0.3333, 0.3333, 0.1157], ["Si", 0.5, 0.6667, 0.1157], ["Si", 0.5, 0.1667, 0.1157], ["Si", 0.6667, 0.5, 0.1157], ["Si", 0.8333, 0.8333, 0.1157], ["Si", 0.6667, 1.0, 0.1157], ["Si", 0.8333, 0.3333, 0.1157], ["Si", 0.0, 0.6667, 0.1157], ["Si", 0.0, 0.1667, 0.1157], ["C", 0.1667, 0.6667, 0.1302], ["C", 0.3333, 0.0, 0.1302], ["C", 0.1667, 0.1667, 0.1302], ["C", 0.3333, 0.5, 0.1302], ["C", 0.5, 0.8333, 0.1302], ["C", 0.5, 0.3333, 0.1302], ["C", 0.6667, 0.6667, 0.1302], ["C", 0.8333, 0.0, 0.1302], ["C", 0.6667, 0.1667, 0.1302], ["C", 0.8333, 0.5, 0.1302], ["C", 0.0, 0.8333, 0.1302], ["C", 0.0, 0.3333, 0.1302], ["Si", 0.1667, 0.6667, 0.1735], ["Si", 0.3333, 0.0, 0.1735], ["Si", 0.1667, 0.1667, 0.1735], ["Si", 0.3333, 0.5, 0.1735], ["Si", 0.5, 0.8333, 0.1735], ["Si", 0.5, 0.3333, 0.1735], ["Si", 0.6667, 0.6667, 0.1735], ["Si", 0.8333, 0.0, 0.1735], ["Si", 0.6667, 0.1667, 0.1735], ["Si", 0.8333, 0.5, 0.1735], ["Si", 0.0, 0.8333, 0.1735], ["Si", 0.0, 0.3333, 0.1735], ["C", 1.0, 0.5, 0.1879], ["C", 0.1667, 0.8333, 0.1879], ["C", 0.0, 0.0, 0.1879], ["C", 0.1667, 0.3333, 0.1879], ["C", 0.3333, 0.6667, 0.1879], ["C", 0.3333, 0.1667, 0.1879], ["C", 0.5, 0.5, 0.1879], ["C", 0.6667, 0.8333, 0.1879], ["C", 0.5, 1.0, 0.1879], ["C", 0.6667, 0.3333, 0.1879], ["C", 0.8333, 0.6667, 0.1879], ["C", 0.8333, 0.1667, 0.1879], ["Si", 1.0, 0.5, 0.2314], ["Si", 0.1667, 0.8333, 0.2314], ["Si", 0.0, 0.0, 0.2314], ["Si", 0.1667, 0.3333, 0.2314], ["Si", 0.3333, 0.6667, 0.2314], ["Si", 0.3333, 0.1667, 0.2314], ["Si", 0.5, 0.5, 0.2314], ["Si", 0.6667, 0.8333, 0.2314], ["Si", 0.5, 1.0, 0.2314], ["Si", 0.6667, 0.3333, 0.2314], ["Si", 0.8333, 0.6667, 0.2314], ["Si", 0.8333, 0.1667, 0.2314], ["C", 0.1667, 0.6667, 0.2459], ["C", 0.3333, 0.0, 0.2459], ["C", 0.1667, 0.1667, 0.2459], ["C", 0.3333, 0.5, 0.2459], ["C", 0.5, 0.8333, 0.2459], ["C", 0.5, 0.3333, 0.2459], ["C", 0.6667, 0.6667, 0.2459], ["C", 0.8333, 0.0, 0.2459], ["C", 0.6667, 0.1667, 0.2459], ["C", 0.8333, 0.5, 0.2459], ["C", 0.0, 0.8333, 0.2459], ["C", 0.0, 0.3333, 0.2459], ["H", 0.1667, 0.6667, 0.2705], ["H", 0.3333, 0.0, 0.2705], ["H", 0.1667, 0.1667, 0.2705], ["H", 0.3333, 0.5, 0.2705], ["H", 0.5, 0.8333, 0.2705], ["H", 0.5, 0.3333, 0.2705], ["H", 0.6667, 0.6667, 0.2705], ["H", 0.8333, 0.0, 0.2705], ["H", 0.6667, 0.1667, 0.2705], ["H", 0.8333, 0.5, 0.2705], ["H", 0.0, 0.8333, 0.2705], ["H", 0.0, 0.3333, 0.2705], ["Al", 0.7867, 0.6925, 0.7044], ["Hf", 0.9906, 0.0485, 0.8145], ["Hf", 0.2755, 0.7015, 0.8232], ["O", 0.9469, 0.8425, 0.7195], ["Al", 0.8326, 0.9771, 0.9412], ["O", 0.8264, 0.3313, 0.7172], ["Hf", 0.2784, 0.226, 0.8674], ["Al", 0.6636, 0.6674, 0.9401], ["Al", 0.346, 0.8474, 0.6915], ["O", 0.781, 0.5387, 0.7249], ["O", 0.9975, 0.9958, 0.9602], ["O", 0.9723, 0.2076, 0.7224], ["O", 0.1606, 0.3161, 0.6686], ["O", 0.8972, 0.8214, 0.8095], ["O", 0.1546, 0.5613, 0.8687], ["O", 0.24, 0.6737, 0.7725], ["Al", 0.98, 0.3703, 0.6948], ["O", 0.3257, 0.9297, 0.9121], ["O", 0.4623, 0.7391, 0.8591], ["O", 0.4982, 0.9902, 0.9635], ["O", 0.7259, 0.5676, 0.9163], ["O", 0.6372, 0.8055, 0.6681], ["O", 0.3299, 0.19, 0.6667], ["O", 0.0808, 0.5077, 0.7272], ["Hf", 0.5686, 0.8095, 0.7597], ["O", 0.1844, 0.0713, 0.8291], ["Al", 0.5494, 0.3597, 0.8067], ["O", 0.3234, 0.4387, 0.8776], ["Al", 0.5974, 0.8914, 0.8391], ["O", 0.7605, 0.8382, 0.7627], ["O", 0.4995, 0.8176, 0.8046], ["O", 0.4605, 0.351, 0.7159], ["O", 0.0859, 0.2352, 0.8477], ["Al", 0.4826, 0.6709, 0.6902], ["Al", 0.0895, 0.1764, 0.7502], ["O", 0.1868, 0.8376, 0.9641], ["Al", 0.8894, 0.587, 0.935], ["O", 0.7942, 0.8424, 0.9135], ["Al", 0.2426, 0.5324, 0.7468], ["O", 0.6535, 0.319, 0.9612], ["O", 0.0021, 0.492, 0.6667], ["Al", 0.4935, 0.0753, 0.7721], ["O", 0.4104, 0.1474, 0.8615], ["Al", 0.1977, 0.805, 0.7586], ["O", 0.4527, 0.7953, 0.7192], ["O", 0.6845, 0.8294, 0.9636], ["O", 0.8197, 0.6643, 0.6672], ["Al", 0.8254, 0.7164, 0.8914], ["O", 0.6584, 0.3277, 0.6656], ["O", 0.1381, 0.0708, 0.8961], ["Al", 0.3467, 0.847, 0.946], ["Al", 0.494, 0.2378, 0.9358], ["Al", 0.452, 0.0258, 0.8796], ["O", 0.909, 0.6607, 0.8629], ["Al", 0.9302, 0.5288, 0.7426], ["O", 0.9976, 0.7619, 0.9165], ["Al", 0.3548, 0.4384, 0.7946], ["O", 0.8225, 0.665, 0.965], ["O", 0.8653, 0.3922, 0.7741], ["O", 0.4074, 0.3634, 0.8268], ["O", 0.064, 0.0207, 0.7711], ["O", 0.0041, 0.7083, 0.7617], ["Al", 0.0192, 0.1444, 0.687], ["O", 0.4071, 0.3108, 0.9141], ["Al", 0.1802, 0.4243, 0.854], ["Al", 0.3318, 0.3383, 0.6877], ["O", 0.7976, 0.0068, 0.8374], ["Al", 0.3324, 0.0392, 0.8242], ["O", 0.519, 0.511, 0.9638], ["Hf", 0.8123, 0.1999, 0.7535], ["O", 0.612, 0.6573, 0.7183], ["O", 0.608, 0.0401, 0.8608], ["O", 0.5063, 0.4235, 0.7741], ["Al", 0.8023, 0.6658, 0.8322], ["O", 0.9552, 0.4909, 0.9606], ["O", 0.3347, 0.4969, 0.7141], ["O", 0.3377, 0.1412, 0.9613], ["O", 0.5858, 0.1766, 0.9108], ["O", 0.8285, 0.1364, 0.96], ["O", 0.1747, 0.8526, 0.6686], ["O", 0.9424, 0.1639, 0.7811], ["O", 0.5782, 0.1878, 0.7416], ["Hf", 0.7921, 0.271, 0.9267], ["O", 0.4791, 0.9897, 0.669], ["Al", 0.496, 0.6126, 0.8762], ["O", 0.5083, 0.1783, 0.8051], ["Al", 0.9278, 0.8359, 0.7632], ["O", 0.2675, 0.507, 0.8192], ["O", 0.501, 0.6165, 0.9166], ["Al", 0.8791, 0.4453, 0.8122], ["O", 0.8967, 0.4612, 0.9047], ["O", 0.1532, 0.1333, 0.7134], ["O", 0.0099, 0.9956, 0.6671], ["O", 0.8839, 0.1861, 0.6689], ["O", 0.3367, 0.688, 0.6683], ["Al", 0.9795, 0.537, 0.8666], ["Al", 0.1202, 0.9455, 0.6982], ["O", 0.3353, 0.6893, 0.9615], ["Hf", 0.6346, 0.3334, 0.7087], ["O", 0.3283, 0.8929, 0.8455], ["Al", 0.804, 0.1548, 0.86], ["O", 0.8649, 0.338, 0.8455], ["O", 0.4272, 0.5946, 0.7668], ["O", 0.4695, 0.5024, 0.6664], ["O", 0.7343, 0.4882, 0.8157], ["O", 0.6776, 0.6692, 0.8603], ["O", 0.6315, 0.0238, 0.7685], ["O", 0.3125, 0.9482, 0.7843], ["O", 0.2193, 0.3606, 0.9584], ["Al", 0.3762, 0.4412, 0.9334], ["O", 0.2442, 0.8879, 0.7216], ["Al", 0.4819, 0.4965, 0.739], ["Hf", 0.1454, 0.9572, 0.9288], ["O", 0.0413, 0.5961, 0.8227], ["O", 0.2141, 0.3522, 0.7651], ["O", 0.8458, 0.1605, 0.8998]]}, "definitions": "The barrier for holes is the channel's valence edge less the insulator's, and that for electrons is the insulator's conduction edge less the channel's. By our own rule, the glass's valence edge passes over one filled level for every 20 anions, which in oxides usually puts it 0.2 to 0.7 eV under the highest, and with nitrogen can put it further. Its conduction edge passes over up to as many empty levels that are spread over fewer than ten atoms.", "run_times": ["r²SCAN and HSE06 on the channel's crystal (8 atoms): 8 s on 16 vCPUs (Intel Xeon).", "melt, quench and vibrations of the glass with PET-MAD, 6 runs (117 atoms): 940 to 1,363 s each on 4 vCPUs (Intel Xeon).", "r²SCAN relaxation of the glass in the DFT code, 6 runs (117 atoms): 84 to 136 s each on 16 vCPUs (AMD EPYC).", "levels of the glass in the DFT code, once with HSE06 and twice with dielectric-dependent PBE0, 6 runs (117 atoms): 218 to 411 s each on 16 vCPUs (AMD EPYC).", "melt and quench of the insulator on the channel with PET-MAD, 10 runs (284 atoms): 934 to 4,664 s each on 16 vCPUs (AMD EPYC, Intel Xeon).", "r²SCAN relaxation of the stack in the DFT code, 10 runs (380 atoms): 167 to 525 s each on 16 vCPUs (AMD EPYC)."]}